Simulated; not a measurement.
{"formula": "CdO", "space_group": "P6_3mc", "property": "lattice thermal conductivity", "of": {"temperature_K": 300}, "method": {"name": "the phonons' Boltzmann equation with three-phonon, four-phonon and isotope scattering, and wave-like tunnelling between branches, on forces from r²SCAN", "program": "The DFT code, phono3py 4.13 and FourPhonon 1.3, with our own scripts for the force constants", "known_error": "In our test of r²SCAN near 300 K on 44 crystals that are bonded in three dimensions, it lay typically 13% above single crystals' measured values and 50% above polycrystals', and one in ten was off by a factor of 2."}, "notes": ["The conductivity is a mean over directions, for the perfect lattice as it is at 0 K, whether or not that survives to this temperature.", "The force constants were fitted to the forces in 108 randomly displaced supercells, without the long-range forces of Born charges, for which the crystal's gap in r²SCAN is too narrow.", "The strongest bonds set the cubic forces' share, which says little of a loosely held atom.", "The carriers' medians are weighted by the heat that each mode carries, and that of the free path needn't be the product of the other two. These medians follow whichever modes still carry the heat, so more scattering can raise them.", "Branches are counted from the lowest at each wavevector.", "The phonons' mesh has 3,971 wavevectors, and a listed mode's share of the heat is that of all its equivalent wavevectors together. The modes nearest Γ also stand for the longer waves that the mesh misses, so their shares, and those of the lowest frequencies, depend on the mesh. The four-phonon rates are sampled at random, so the lifetime and share of a mode that is scattered mostly that way can be far off.", "Tunnelling between branches is in the conductivity, and is left out of the shares of the heat and of the medians.", "The grains' walls are taken to scatter every phonon. The values by axis within one grain include tunnelling.", "Wavevectors q are in the reciprocal axes of the conventional cell.", "The remaining notes are on the crystal's structure and ground state.", "The gap of an oxide of Zn, Cd, In or tetravalent Sn in r²SCAN is often half the real one."], "caution": "The crystal's structure or ground state is in some doubt; see the notes after the results.", "structure": {"cell": {"a": 3.652, "c": 5.626}, "sites": [["Cd", "2b", "1/3", "2/3", 0], ["O", "2b", "1/3", "2/3", 0.3947]], "relaxed_in": "r²SCAN", "starting_structure": "a calculated one from the Open Quantum Materials Database"}, "values": {"conductivity_W_per_m_K": 15, "conductivity_by_axis_W_per_m_K": {"a": 12, "b": 12, "c": 19}, "isotopically_pure_conductivity_W_per_m_K": 15, "conductivity_in_100_nm_grains_W_per_m_K": 9.9, "conductivity_by_axis_within_one_100_nm_grain_W_per_m_K": {"a": 8.2, "b": 8.2, "c": 13}, "frequency_below_which_heat_is_carried_in_100_nm_grains_cm-1": {"50%": 67, "90%": 153}, "percent_of_heat_by_the_lowest_three_branches_in_100_nm_grains": 63, "lattice_thermal_diffusivity_mm2_per_s": 6.7, "isochoric_heat_capacity_MJ_per_m3_K": 2.18, "heat_carriers": {"median_free_path_nm": 26, "median_speed_km_per_s": 1.9, "median_lifetime_ps": 13, "percent_of_heat_capacity_that_carries_half_the_heat": 8.0}, "frequency_below_which_heat_is_carried_cm-1": {"50%": 59, "90%": 128}, "percent_of_heat_by_frequency_cm-1": {"0 to 40": 25, "40 to 60": 26, "60 to 80": 24, "80 to 100": 11, "100 to 120": 3, "120 to 140": 2, "140 to 160": 3, "160 to 180": 3, "over 180": 3}, "percent_of_heat_by_branch": {"1": 18, "2": 26, "3": 27, "4": 13, "5": 11, "6": 3, "7 to 12": 3}, "modes_that_carry_the_most_heat": [{"branch": 3, "at": "q = (1/19, 0, 0)", "equivalent_wavevectors": 6, "frequency_cm-1": 25, "speed_km_per_s": 4.5, "lifetime_ps": 210, "percent_of_heat": 4.9}, {"branch": 3, "at": "q = (1/19, 0, 1/11)", "equivalent_wavevectors": 12, "frequency_cm-1": 33, "speed_km_per_s": 4.3, "lifetime_ps": 100, "percent_of_heat": 3.9}, {"branch": 3, "at": "q = (0, 0, 1/11)", "equivalent_wavevectors": 2, "frequency_cm-1": 21, "speed_km_per_s": 4.0, "lifetime_ps": 340, "percent_of_heat": 2.4}, {"branch": 3, "at": "q = (1/19, 1/19, 1/11)", "equivalent_wavevectors": 12, "frequency_cm-1": 48, "speed_km_per_s": 4.3, "lifetime_ps": 36, "percent_of_heat": 1.2}, {"branch": 3, "at": "q = (1/19, 0, 2/11)", "equivalent_wavevectors": 12, "frequency_cm-1": 49, "speed_km_per_s": 4.0, "lifetime_ps": 40, "percent_of_heat": 1.1}, {"branch": 3, "at": "q = (2/19, 0, 1/11)", "equivalent_wavevectors": 12, "frequency_cm-1": 54, "speed_km_per_s": 4.4, "lifetime_ps": 29, "percent_of_heat": 0.9}, {"branch": 3, "at": "q = (1/19, 1/19, 0)", "equivalent_wavevectors": 6, "frequency_cm-1": 43, "speed_km_per_s": 4.3, "lifetime_ps": 50, "percent_of_heat": 0.9}, {"branch": 4, "at": "q = (2/19, 1/19, 1/11)", "equivalent_wavevectors": 24, "frequency_cm-1": 69, "speed_km_per_s": 4.0, "lifetime_ps": 14, "percent_of_heat": 0.7}], "heat_capacity_weighted_anharmonic_linewidth_percent_of_frequency": 1.4, "cubic_forces_at_classical_thermal_displacements_percent_of_harmonic": 26, "four_phonon_percent_of_heat_carrying_phonons_scattering": 18, "tunnelling_percent_of_conductivity": 1}, "ground_state": {"method": "r²SCAN", "program": "dft", "energy_above_hull_meV_per_atom": 78, "magnetic_order": "none"}, "notes_on_the_results": {"notes": ["The conductivity would be 26% higher without four-phonon scattering, and 10% lower in the relaxation-time approximation.", "Our own correction for the longest sound waves, which phono3py's mesh samples poorly, gives 6% of the conductivity.", "By the fitted force constants, the lowest optical mode at Γ is 58 cm⁻¹, moving the atoms mostly perpendicular to c, with 90% of its kinetic energy on Cd and 10% on O; and the lowest mode of the waves that double the cell, at A, is 43 cm⁻¹, moving the atoms mostly perpendicular to c, with 89% of its kinetic energy on Cd and 11% on O. A mode can be low because its atoms are heavy, so these shares needn't show which atom is held most loosely.", "A separate calculation of its harmonic spectrum, by frozen waves, found no imaginary mode at its own wavevectors.", "The remaining notes are on the crystal's structure and ground state.", "The crystal's relaxation began in space group Cmc2_1 with 4 atoms in the primitive cell, and ended within 0.03 Å of the higher symmetry of space group P6_3mc.", "Started from a learned potential's guess instead, DFT relaxes the crystal into another form, with space group P6_3/mmc and 15.32 Å³ per atom, which is 30 meV per atom lower.", "The crystal lies 78 meV per atom above another structure of this formula, a measured one (COD 9006671) in space group Fm-3m."]}, "run_times": {"this_property": ["Drawing of randomly displaced supercells: 1 s on 4 vCPUs (AMD EPYC).", "r²SCAN single point, 100 runs: from 5 s (16 atoms, 98 k-points) to 38 s (32 atoms, 96 k-points) on 16 vCPUs, summing to 24 min.", "r²SCAN single point, 12 runs (16 atoms): from 19 s (4×4×4 k-mesh) to 29 s (63 k-points) on 4 vCPUs (AMD EPYC), summing to 5.0 min.", "phono3py and FourPhonon, phonon Boltzmann transport with three-phonon scattering and randomly sampled four-phonon processes, after a fit of force constants to given forces (4 atoms, 3,971 three-phonon q-points): 5.8 min on 16 vCPUs (AMD EPYC).", "Together these used 8.3 vCPU-hours."]}}